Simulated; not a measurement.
{"material": "amorphous SiO₂/largely crystalline HfO₂ with an oxide layer of 50% Ge and 50% Lu", "family": "dipole layers between amorphous silica and largely crystalline hafnia", "design": {"dopant": "Ge", "codopant": "Lu", "share": 50}, "added_cations_1e14_per_cm2": {"Ge": 3.63, "Lu": 3.63}, "method": "Learned potentials made this structure. NEP89 quenched the two films, and PET-MAD relaxed them, and then, with every mass set to 25 u, melted the middle of the stack at 5000 K, held it at 3200 K for 4.5 ps, cooled it to 1400 K in 9 ps and then to 100 K, and relaxed it. r²SCAN at 500 eV (PAW, Γ point, dipole correction) then relaxed it for up to 12 steps, towards 0.12 eV/Å. Atoms tagged 0 stayed where the potentials put them, and those tagged 2 moved as one body. The undoped stacks' and crystalline oxides' values were calculated beforehand in the DFT code, with the same PAW files. A threshold shift is the vacuum step of a blank, which is the same stack with a layer of HfO₂, less this stack's.", "check_against_measurements": "This method missed its check: for six elements, differences between mean shifts were 0.32 V off, where 0.25 was allowed and predicting no change gives 0.44. That supports a large change's direction, and not its size. The other quantities are unchecked. No measured shift was compared for Ge. No measured shift was compared for Lu.", "limits": "There is no silicon channel, gate metal or fixed charge, and the layer was put at the interface by hand. The potentials have no explicit long-range electrostatics. PET-MAD's energies favour large dipoles more than r²SCAN's do, so it probably exaggerates differences between layers. The slab's free faces can set its gap. The melt's height is fixed by an assumed volume for each oxide, which the added thickness mostly repeats.", "note": "This is one small glass. Its step scatters from glass to glass by 0.6 to 1.2 V, depending on the layer, so only the mean of many is a prediction. A state's shares are as the DFT code divides it among the atoms, and another division would give other shares.", "zero_of_the_shifts": "The blank only adds HfO₂ to HfO₂, which should shift nothing, yet its vacuum step lies 0.26 ± 0.05 V from that of the stack with no layer, for an unknown cause. So the zero of these shifts is unsure by about that much, and those from the blank were mostly more negative than the measured ones. This layer's mean shift is negative from the blank and positive from the stack with no layer, so the calculation doesn't show which way it moves a threshold.", "threshold_shift_of_all_cells_V": {"mean": -0.124, "standard_error": 0.075, "cells": 124, "mean_from_the_stack_with_no_layer": 0.142}, "r2SCAN": {"vacuum_step_hafnia_less_silica_eV": -0.731, "slab_gap_eV": 3.96, "highest_filled_state_shares": {"Si": 0.0, "O": 0.94, "Hf": 0.06, "Ge": 0.0, "Lu": 0.0}, "lowest_empty_state_shares": {"Si": 0.04, "O": 0.59, "Hf": 0.08, "Ge": 0.2, "Lu": 0.1}, "threshold_shift_V": 0.11, "largest_force_left_eV_per_angstrom": 0.113, "dopants": {"Ge": {"effective_coordination_number": 4.08, "oxygen_bond_angstrom": 1.764, "share_of_its_oxygens_on_Si": 0.35, "share_of_its_oxygens_on_Hf": 0.47}, "Lu": {"effective_coordination_number": 4.96, "oxygen_bond_angstrom": 2.186, "share_of_its_oxygens_on_Si": 0.39, "share_of_its_oxygens_on_Hf": 0.56}}, "Si_O_Si_bridges": 41, "oxygens_on_one_Si": 14, "O_O_bonds": 0}, "structure_from_the_learned_potentials": {"cell_angstrom": [10.5, 10.5, 29.0], "elements": "Si O O Si Si O O O O Si O O O Si O Si O Si O O O O Si O Si Si Si Si O O Si O O O Si Si Si Si O O O O Si O O O Si O O O O O O O O Si O O O O O O O O O Si O Si O Si O Si O O O Hf O O Hf O Hf Hf Hf O O Hf Hf O Hf O O O Hf O Hf O O O O O Hf Hf O O Hf O Hf O O O O O O Hf Hf O O Hf O O O O O Hf O Hf O O O Hf O Hf O O O Hf Hf O O Hf O O O O Ge O O O Lu Ge O O O O Ge O O O Ge Lu O O O Lu Lu O", "tags": "0111101011101010110111000111001100110100100001010011111111011110001000012122112121212112222112111121222122111121111221221211222222122112121121211111111111111111111111", "positions_angstrom": [[6.169, 8.598, 8.413], [0.425, 0.139, 11.706], [9.883, 3.17, 9.646], [9.735, 10.021, 10.849], [8.084, 2.838, 12.879], [3.147, 6.063, 6.654], [2.883, 5.346, 10.965], [7.966, 6.501, 5.911], [5.547, 8.081, 9.838], [8.215, 7.781, 12.101], [7.218, 3.755, 13.871], [3.481, 0.656, 8.074], [5.239, 0.918, 13.052], [1.668, 5.991, 7.344], [6.615, 7.813, 12.364], [1.436, 3.488, 6.045], [2.343, 9.471, 13.063], [1.66, 0.401, 12.728], [7.749, 8.847, 8.605], [7.079, 1.914, 15.736], [5.179, 1.036, 10.109], [1.63, 7.67, 11.175], [9.06, 3.06, 6.391], [9.16, 4.525, 7.035], [2.323, 1.757, 8.261], [10.4, 3.878, 11.007], [4.202, 4.934, 11.838], [1.653, 6.262, 10.393], [2.502, 4.258, 5.032], [5.231, 5.897, 5.254], [8.866, 7.887, 9.292], [3.69, 1.839, 15.768], [0.892, 1.212, 8.783], [1.892, 6.64, 8.824], [5.436, 7.403, 11.312], [8.223, 0.804, 15.171], [6.396, 6.218, 6.398], [2.515, 7.964, 12.514], [6.425, 4.864, 7.335], [9.197, 1.808, 7.424], [9.049, 6.938, 13.218], [5.918, 7.503, 7.254], [6.14, 3.351, 6.758], [2.119, 2.193, 6.709], [5.834, 2.175, 7.828], [2.823, 2.772, 9.418], [3.899, 4.96, 5.681], [4.078, 7.829, 12.056], [10.445, 3.09, 5.45], [4.702, 3.563, 6.009], [1.893, 6.179, 20.041], [2.751, 1.168, 11.727], [0.285, 5.414, 10.644], [9.33, 3.654, 12.202], [5.426, 5.76, 11.176], [2.677, 2.602, 11.021], [7.118, 2.46, 11.594], [9.092, 0.71, 9.927], [7.493, 2.953, 5.876], [4.146, 4.938, 13.405], [8.359, 7.104, 10.628], [10.086, 8.852, 9.754], [1.302, 3.23, 11.545], [9.209, 6.753, 8.242], [0.376, 6.528, 6.424], [5.028, 0.92, 8.492], [8.715, 9.327, 11.927], [9.854, 1.72, 8.906], [5.696, 10.062, 7.992], [9.309, 6.097, 6.794], [1.32, 4.409, 7.405], [0.539, 7.31, 16.965], [7.339, 10.178, 22.15], [7.411, 8.844, 18.162], [2.085, 2.442, 23.916], [5.589, 3.814, 22.441], [0.24, 8.467, 18.126], [9.866, 7.386, 15.85], [3.841, 6.397, 23.543], [2.034, 8.712, 20.338], [2.089, 3.812, 22.443], [5.689, 10.194, 18.729], [9.088, 9.064, 22.443], [2.061, 1.039, 20.234], [5.591, 5.252, 23.967], [7.45, 2.398, 19.739], [0.107, 7.232, 19.898], [7.337, 7.652, 21.959], [0.341, 6.399, 23.543], [0.336, 7.651, 21.959], [9.088, 7.693, 23.916], [5.624, 8.844, 20.23], [2.115, 10.046, 18.854], [5.59, 0.002, 23.966], [1.985, 4.69, 18.488], [2.047, 7.412, 16.377], [5.271, 4.422, 16.251], [9.166, 3.471, 20.283], [2.086, 7.692, 23.918], [7.318, 9.937, 15.112], [2.088, 9.063, 22.445], [7.34, 6.398, 23.543], [3.833, 7.651, 21.96], [5.69, 1.157, 20.135], [0.339, 1.149, 23.541], [0.339, 10.176, 22.153], [0.333, 2.203, 19.805], [3.748, 5.795, 18.381], [0.43, 0.536, 18.336], [2.492, 4.426, 16.298], [0.335, 2.4, 21.957], [6.656, 6.478, 17.947], [8.917, 6.303, 19.893], [7.315, 4.043, 15.852], [7.268, 7.4, 19.743], [9.089, 0.002, 23.967], [3.832, 2.4, 21.957], [5.585, 4.9, 18.618], [0.34, 4.928, 22.154], [2.089, 0.001, 23.967], [2.116, 3.574, 20.255], [5.586, 2.444, 23.912], [3.626, 8.494, 18.366], [3.685, 7.183, 19.923], [2.092, 5.25, 23.968], [3.839, 1.15, 23.541], [9.086, 2.444, 23.912], [3.839, 4.927, 22.153], [5.586, 7.693, 23.915], [9.089, 3.814, 22.441], [7.166, 3.636, 18.03], [7.34, 1.15, 23.54], [3.838, 10.176, 22.153], [7.342, 0.826, 18.293], [3.934, 3.305, 18.261], [5.588, 9.064, 22.442], [3.862, 2.099, 19.937], [7.334, 2.403, 21.956], [5.631, 3.624, 20.264], [9.05, 10.173, 18.533], [9.09, 5.252, 23.967], [9.124, 8.864, 20.189], [7.34, 4.929, 22.151], [9.102, 1.042, 19.968], [3.467, 8.677, 16.587], [3.841, 0.578, 18.576], [5.104, 9.735, 16.68], [0.477, 5.996, 17.933], [5.394, 0.694, 15.091], [8.986, 6.226, 14.825], [5.546, 6.268, 20.185], [7.285, 6.226, 15.301], [1.3, 1.14, 14.09], [9.472, 0.622, 16.193], [3.873, 3.365, 16.479], [2.09, 6.924, 13.629], [4.511, 7.601, 15.635], [4.214, 3.241, 11.472], [5.528, 1.775, 11.627], [6.604, 8.008, 16.267], [9.261, 4.619, 15.454], [8.602, 1.5, 13.713], [2.271, 10.007, 16.654], [1.069, 1.272, 16.16], [3.28, 5.98, 14.969], [0.929, 2.989, 17.998]]}, "structure_after_r2SCAN": {"cell_angstrom": [10.5, 10.5, 29.0], "elements": "Si O O Si Si O O O O Si O O O Si O Si O Si O O O O Si O Si Si Si Si O O Si O O O Si Si Si Si O O O O Si O O O Si O O O O O O O O Si O O O O O O O O O Si O Si O Si O Si O O O Hf O O Hf O Hf Hf Hf O O Hf Hf O Hf O O O Hf O Hf O O O O O Hf Hf O O Hf O Hf O O O O O O Hf Hf O O Hf O O O O O Hf O Hf O O O Hf O Hf O O O Hf Hf O O Hf O O O O Ge O O O Lu Ge O O O O Ge O O O Ge Lu O O O Lu Lu O", "tags": "0111101011101010110111000111001100110100100001010011111111011110001000012122112121212112222112111121222122111121111221221211222222122112121121211111111111111111111111", "positions_angstrom": [[6.169, 8.598, 8.413], [0.384, 0.226, 11.65], [9.9, 3.201, 9.594], [9.703, 10.075, 10.81], [8.016, 3.194, 12.752], [3.147, 6.063, 6.654], [2.84, 5.473, 11.001], [7.966, 6.501, 5.911], [5.519, 8.132, 9.832], [8.188, 7.882, 12.044], [7.194, 4.167, 13.722], [3.481, 0.656, 8.074], [5.226, 1.129, 12.97], [1.668, 5.991, 7.344], [6.6, 7.902, 12.35], [1.436, 3.488, 6.045], [2.316, 9.648, 13.017], [1.623, 0.558, 12.642], [7.749, 8.847, 8.605], [7.071, 2.376, 15.605], [5.17, 1.094, 10.097], [1.644, 7.837, 11.085], [9.06, 3.06, 6.391], [9.16, 4.525, 7.035], [2.323, 1.757, 8.261], [10.383, 4.015, 10.908], [4.154, 5.056, 11.861], [1.637, 6.383, 10.393], [2.502, 4.258, 5.032], [5.231, 5.897, 5.254], [8.871, 7.902, 9.277], [3.675, 2.381, 15.582], [0.892, 1.212, 8.783], [1.892, 6.64, 8.824], [5.406, 7.499, 11.32], [8.213, 1.257, 15.063], [6.396, 6.218, 6.398], [2.48, 8.149, 12.447], [6.425, 4.864, 7.335], [9.197, 1.808, 7.424], [9.124, 7.116, 13.111], [5.918, 7.503, 7.254], [6.14, 3.351, 6.758], [2.119, 2.193, 6.709], [5.834, 2.175, 7.828], [2.817, 2.845, 9.354], [3.899, 4.96, 5.681], [4.066, 7.983, 12.067], [10.445, 3.09, 5.45], [4.702, 3.563, 6.009], [1.916, 6.767, 19.871], [2.71, 1.284, 11.621], [0.257, 5.552, 10.566], [9.282, 3.934, 12.067], [5.381, 5.863, 11.189], [2.645, 2.734, 10.96], [7.045, 2.751, 11.49], [9.039, 0.745, 9.892], [7.493, 2.953, 5.876], [4.105, 5.083, 13.426], [8.322, 7.15, 10.603], [10.074, 8.89, 9.736], [1.272, 3.365, 11.475], [9.209, 6.753, 8.242], [0.376, 6.528, 6.424], [5.028, 0.92, 8.492], [8.645, 9.432, 11.858], [9.854, 1.72, 8.906], [5.696, 10.062, 7.992], [9.309, 6.097, 6.794], [1.32, 4.409, 7.405], [0.59, 7.857, 16.79], [7.368, 10.804, 21.965], [7.454, 9.423, 18.0], [2.114, 3.068, 23.73], [5.618, 4.44, 22.255], [0.277, 9.035, 17.915], [9.926, 7.857, 15.662], [3.87, 7.023, 23.358], [2.056, 9.306, 20.161], [2.118, 4.438, 22.257], [5.741, 10.777, 18.581], [9.117, 9.69, 22.258], [2.093, 1.624, 20.058], [5.621, 5.878, 23.781], [7.483, 2.978, 19.571], [0.137, 7.835, 19.726], [7.366, 8.278, 21.773], [0.37, 7.025, 23.358], [0.365, 8.277, 21.773], [9.118, 8.319, 23.731], [5.653, 9.433, 20.057], [2.16, 10.63, 18.682], [5.62, 0.628, 23.78], [2.001, 5.26, 18.32], [2.098, 7.945, 16.197], [5.277, 4.98, 16.069], [9.189, 4.063, 20.092], [2.115, 8.318, 23.733], [7.335, 10.391, 15.018], [2.117, 9.689, 22.259], [7.37, 7.025, 23.357], [3.863, 8.277, 21.774], [5.726, 1.74, 19.978], [0.368, 1.775, 23.355], [0.368, 10.802, 21.967], [0.36, 2.782, 19.632], [3.772, 6.361, 18.205], [0.477, 1.113, 18.156], [2.501, 4.944, 16.163], [0.364, 3.026, 21.771], [6.675, 7.059, 17.797], [8.949, 6.906, 19.734], [7.316, 4.491, 15.719], [7.296, 7.988, 19.581], [9.118, 0.628, 23.781], [3.861, 3.026, 21.772], [5.602, 5.485, 18.457], [0.37, 5.554, 21.968], [2.119, 0.627, 23.782], [2.153, 4.169, 20.076], [5.615, 3.07, 23.726], [3.614, 9.038, 18.198], [3.7, 7.75, 19.761], [2.121, 5.877, 23.782], [3.868, 1.776, 23.356], [9.115, 3.07, 23.727], [3.868, 5.553, 21.967], [5.616, 8.319, 23.729], [9.118, 4.44, 22.255], [7.16, 4.188, 17.844], [7.369, 1.776, 23.354], [3.867, 10.802, 21.968], [7.374, 1.415, 18.129], [3.976, 3.857, 18.087], [5.617, 9.69, 22.256], [3.895, 2.675, 19.77], [7.364, 3.029, 21.77], [5.65, 4.215, 20.087], [9.084, 10.763, 18.344], [9.119, 5.878, 23.781], [9.179, 9.469, 20.008], [7.369, 5.555, 21.965], [9.14, 1.628, 19.787], [3.496, 9.199, 16.42], [3.89, 1.147, 18.417], [5.129, 10.24, 16.57], [0.501, 6.562, 17.769], [5.369, 1.168, 15.003], [9.055, 6.602, 14.772], [5.572, 6.851, 20.022], [7.35, 6.674, 15.214], [1.266, 1.396, 13.943], [9.471, 1.132, 16.078], [3.895, 3.894, 16.315], [2.018, 7.096, 13.53], [4.555, 8.152, 15.44], [4.166, 3.379, 11.435], [5.511, 1.963, 11.542], [6.652, 8.514, 16.118], [9.282, 4.987, 15.382], [8.57, 1.88, 13.584], [2.319, 10.551, 16.48], [1.102, 1.786, 15.993], [3.387, 6.432, 14.876], [0.941, 3.569, 17.836]]}, "run_times": ["melt and quench of 2 cells with the learned potential PET-MAD, 64 runs (166 atoms): 2,081 to 5,269 s each on 4 vCPUs (AMD EPYC, Intel Xeon).", "r²SCAN relaxation, 128 runs (166 atoms): 111 to 739 s each on 16 vCPUs (AMD EPYC, Intel Xeon).", "HSE06 single point, 4 runs (166 atoms): 415 to 2,049 s each on 16 vCPUs (AMD EPYC, Intel Xeon)."]}